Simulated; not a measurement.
{"formula": "Sr2SnS4", "space_group": "Ama2", "property": "surface energy and band edges", "of": {"face": "(1 1 0)", "termination": "S, with 3 S at 0.28 Å beneath it as cut"}, "method": {"name": "r²SCAN+rVV10 on a slab, with HSE06 for the band edges that are marked so", "program": "dft", "known_error": "In our tests on ten faces, ionisation energies were on average 0.4 eV off in HSE06 and 0.8 in r²SCAN, and up to 1.1 and 1.7 too low (MgO), and seven faces' affinities 0.3 and 0.4 eV off on average, and up to 0.9 and 1.2; the surface energy is untested."}, "notes": ["The band edges are the crystal's own, and leave out the face's states in the gap.", "The cut breaks 13.4 Sr–S (2.93 to 3.41 Å) bonds per nm², for the two new faces together.", "The slab is bare and stoichiometric. A learned potential (PET-OMat) chose its cut and starting positions, from which r²SCAN+rVV10 relaxed it, with its middle held. A reconstruction may have been missed.", "The values leave out spin–orbit coupling.", "The remaining notes are on the crystal's structure and ground state.", "The gap in r²SCAN+rVV10 is typically 20 to 30% too narrow, by our tests."], "structure": {"cell": {"a": 9.981, "b": 10.312, "c": 7.269}, "sites": [["Sr", "4a", 0, 0, 0], ["Sr", "4b", 0.25, 0.1912, 0.4607], ["Sn", "4b", 0.25, 0.2773, 0.9725], ["S", "4b", 0.25, 0.0701, 0.8145], ["S", "4b", 0.25, 0.4396, 0.7378], ["S", "8c", 0.0546, 0.2742, 0.1646]], "relaxed_in": "r²SCAN+rVV10", "starting_structure": "a measured one from the Crystallography Open Database", "slab": {"atoms": 70, "thickness_A": 17.9, "surface_cell": {"a": 7.27, "b": 14.35, "gamma": 90.0}}}, "values": {"surface_energy_J_per_m2": 0.47, "ionisation_energy_eV": 6.76, "electron_affinity_eV": 3.73, "ionisation_energy_hse06_eV": 7.13, "electron_affinity_hse06_eV": 3.51, "gap_at_face_eV": 2.9, "filled_surface_states_above_valence_top_eV": 0.13, "tensile_surface_stress_averaged_over_directions_N_per_m": 0.7, "outer_atoms_move_out_from_slab_middle_A": {"S": -0.13}}, "ground_state": {"method": "r²SCAN+rVV10", "program": "dft", "energy_above_hull_meV_per_atom": 20, "magnetic_order": "none"}, "run_times": {"this_property": ["The learned potential PET-OMat, first guess at the structure, which DFT may not use (14 atoms): 9 s on 4 vCPUs (Intel Xeon).", "The learned potential PET-OMat, screening and relaxations of candidate slabs, 3 runs (at most 128 atoms): from 42 s (1 face) to 4.9 min (12 faces) on 16 vCPUs (AMD EPYC), summing to 6.5 min.", "r²SCAN+rVV10 relaxation in a fixed cell, 7 runs (6 k-points, cell with vacuum): from 27 s (28 atoms, 5 steps) to 1.7 min (84 atoms, 6 steps) on 16 vCPUs (AMD EPYC), summing to 6.0 min.", "r²SCAN+rVV10 single point, 8 runs (cell with vacuum): from 24 s (28 atoms, 9 k-points) to 62 s (84 atoms, 6 k-points) on 16 vCPUs (AMD EPYC), summing to 4.3 min.", "r²SCAN+rVV10 single point, 5 runs: from 24 s (14 atoms, 45 k-points) to 41 s (28 atoms, 18 k-points) on 4 vCPUs (AMD EPYC), summing to 2.6 min.", "r²SCAN+rVV10 single point with band energies, 3 runs (cell with vacuum): from 70 s (42 atoms, 9 k-points, bands at 17 k-points) to 2.7 min (84 atoms, 6 k-points, bands at 14 k-points) on 16 vCPUs (AMD EPYC), summing to 5.8 min.", "r²SCAN+rVV10 single point with band energies, 2 runs (14 atoms, bands at 1 k-point): 14 s (18 k-points) and 15 s (24 k-points) on 4 vCPUs (AMD EPYC).", "HSE06 single point with band energies (14 atoms, 18 k-points, bands at 2 k-points): 24 s on 16 vCPUs (AMD EPYC).", "HSE06 single point, 3 runs (cell with vacuum): from 4.4 min (28 atoms, 4 k-points) to 26 min (56 atoms, 4 k-points) on 16 vCPUs (AMD EPYC), summing to 47 min.", "Together these used 19 vCPU-hours.", "These runs were for 4 cuts of its faces together."]}}